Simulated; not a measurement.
{"formula": "GeIrSe", "space_group": "P2_1", "property": "doping limits", "method": {"name": "r²SCAN supercells of the charged native defects, at one k-point, corrected for their size, and set against HSE06's band edges", "program": "VASP 6.6.1, with our DFT code for the band edges and the permittivity, and pydefect 0.10.1 for the correction", "known_error": "Where two crystals' limits differed by 0.75 eV or more, the one with the lower value had reached the higher measured carrier density in 26 of 26 p-type pairs, mostly against three oxides, and 36 of 47 n-type ones, and in wide gaps the limits can be too hopeful by 0.7 eV or more."}, "notes": ["The limits are from vacancies of Ge, Ir and Se; interstitial Ge, Ir and Se; the antisites Ge on Ir, Ge on Se, Ir on Ge, Ir on Se, Se on Ge and Se on Ir. Net charges are in brackets, with any spin. The elements' usual charges are no guide here, so each is taken with its electrons paired at growing charges of both signs, up to one that is too great for it, and beyond 4 only as far as its ions' full charges lead. Unpaired electrons are tried where one of those states has a level for them. A listed state needn't be the defect's stable one anywhere in the gap, and at a high charge may include carriers that the host traps beside it. A defect that rebuilds its bonds in a way that wasn't calculated may cost less, which would make a limit too hopeful. The supercell has 72 atoms, and its images lie 11.5 Å apart. There, at one mean-value k-point, away from Γ, VASP relaxed 239 defect structures with PBEsol, and then, with r²SCAN, each defect's best at each charge that it held. A relaxation stops, often at its first step in the second functional, once it is predicted to gain under 4 meV more in the first or 8 meV in the second, and that gain is counted. One that runs out of steps may have up to 50 meV left. The size correction (after Kumagai and Oba) uses a static permittivity of 24 to 25 by axis.", "A limit is the Fermi level at which the first of these native defects costs nothing, and says nothing of whether a dopant dissolves or is shallow.", "The remaining notes are on the crystal's structure and ground state.", "With spin–orbit coupling a gap in r²SCAN is usually too narrow, so it needn't be nearer the real one than the gap without."], "caution": "Some of these results are doubtful; see the notes after them.", "structure": {"cell": {"a": 6.167, "b": 6.13, "c": 6.267, "beta": 113.92}, "sites": [["Ge", "2a", 0.1481, 0, 0.1285], ["Ge", "2a", 0.345, 0.494, 0.4279], ["Ir", "2a", 0.2708, 0.139, 0.5432], ["Ir", "2a", 0.2771, 0.64, 0.0442], ["Se", "2a", 0.1539, 0.7529, 0.6243], ["Se", "2a", 0.3368, 0.2591, 0.9382]], "relaxed_in": "r²SCAN", "starting_structure": "a calculated one from the Alexandria database"}, "values": {"host_band_gap_eV": 1.35, "p_type_limit_above_valence_band_eV": 0.33, "n_type_limit_below_conduction_band_eV": 0.06, "growth_for_these_limits": "the best for each doping"}, "ground_state": {"method": "r²SCAN", "program": "our DFT code", "energy_above_hull_meV_per_atom": 43, "magnetic_order": "none"}, "notes_on_the_results": {"notes": ["Aligned by the mean electrostatic potential, HSE06's valence-band top lies 0.24 eV below r²SCAN's, and its conduction-band bottom 0.16 eV above r²SCAN's, whose gap is 0.96 eV with the supercell's settings. These values leave out spin–orbit coupling, which narrows the ground state's gap by 0.14 eV. The chemical potentials are bounded by the crystal's competing phases, calculated in our DFT code with r²SCAN at 0 K. Any lower form of its own formula is ignored. These energies put the crystal 2 meV per atom above its competing phases of other formulas, which is within the functional's error, so it is taken as level with them, which narrows the chemical potentials' range or fixes them.", "p-type limit: 0.33 eV, counted from the valence-band top into the gap. With the Fermi level there, Se on Ge (2+) costs nothing. This is with chemical potentials, counted from the elements at 0 K, of −0.67 eV for Ge, 0.00 eV for Ir and −0.72 eV for Se, in equilibrium with elemental Ir, solid Ge₃Ir₂Se₃ from the Materials Project and solid IrGe from the Materials Project.", "In that growth, with the Fermi level at the valence-band top, the formation energies, in the order in which the donors would pin it, are −0.65 eV for Se on Ge (2+), 0.49 eV for Se on Ge (+, spin 1/2), 1.66 eV for Ir on Ge (3+), 2.25 eV for interstitial Ge (4+), 1.70 eV for interstitial Ir (3+), 1.81 eV for Ge on Ir (3+), 1.41 eV for Ir on Ge (2+, spin 1/2), 2.41 eV for the Ir vacancy (3+), 3.41 eV for interstitial Se (4+), 3.55 eV for Se on Ir (4+, spin 1/2), 2.69 eV for interstitial Ge (3+, spin 1/2), 1.89 eV for the Se vacancy (2+), 1.92 eV for Ge on Se (2+), 2.02 eV for interstitial Ir (2+, spin 1/2), 3.24 eV for Se on Ir (3+), 2.30 eV for the Ir vacancy (2+, spin 1/2), 2.37 eV for Ge on Ir (2+, spin 1/2), 1.27 eV for Ir on Ge (+), 2.58 eV for Ir on Se (2+, spin 1/2), 2.58 eV for the Ge vacancy (2+), 3.93 eV for interstitial Se (3+, spin 1/2), 3.04 eV for interstitial Ge (2+), 3.14 eV for Se on Ir (2+, spin 1/2), 1.77 eV for the Se vacancy (+, spin 1/2), 1.81 eV for Ge on Se (+, spin 1/2), 3.95 eV for interstitial Se (2+), 2.25 eV for Ir on Se (+, spin 1), 2.45 eV for interstitial Ir (+), 2.45 eV for Ge on Ir (+), 2.47 eV for the Ir vacancy (+), 2.64 eV for the Ge vacancy (+, spin 1/2), 3.17 eV for Se on Ir (+), 4.04 eV for interstitial Ge (+, spin 1/2) and 4.60 eV for interstitial Se (+, spin 1/2). Where a defect costs more at a greater charge, by these energies it never takes that charge with the Fermi level in the gap. Se on Ge (2+) has 3 Ir at 2.47 to 2.52 Å and 1 Se at 2.59 Å, where Ge had 3 Ir at 2.47 to 2.55 Å and 1 Se at 2.53 Å.", "n-type limit: 0.06 eV, counted from the conduction-band bottom into the gap. With the Fermi level there, Ge on Se (2−) costs nothing. By HSE06's edges that is too near the edge to tell whether n-type doping is hindered. This is with chemical potentials, counted from the elements at 0 K, of −0.77 eV for Ge, 0.00 eV for Ir and −0.62 eV for Se, in equilibrium with elemental Ir, solid Ge₃Ir₂Se₃ from the Materials Project and solid IrSe₂ from the Materials Project.", "In that growth, with the Fermi level at the conduction-band bottom, the formation energies, in the order in which the acceptors would pin it, are −0.12 eV for Ge on Se (2−), 0.81 eV for Se on Ge (2−), 2.20 eV for the Ge vacancy (4−), 2.52 eV for the Se vacancy (4−), 1.95 eV for the Ge vacancy (3−, spin 1/2), 2.01 eV for Ir on Se (3−), 2.26 eV for the Se vacancy (3−, spin 1/2), 0.78 eV for Se on Ge (−, spin 1/2), 2.36 eV for the Ir vacancy (3−), 2.51 eV for Ir on Ge (3−), 1.73 eV for Ir on Se (2−, spin 1/2), 0.90 eV for Ge on Se (−, spin 1/2), 1.93 eV for the Ge vacancy (2−), 2.09 eV for the Se vacancy (2−), 2.27 eV for the Ir vacancy (2−, spin 1/2), 2.34 eV for Ir on Ge (2−, spin 1/2), 3.68 eV for interstitial Ir (3−), 5.51 eV for interstitial Se (4−), 5.61 eV for interstitial Ge (4−), 1.59 eV for Ir on Se (−), 3.47 eV for interstitial Ir (2−, spin 1/2), 5.31 eV for interstitial Ge (3−, spin 1/2), 2.06 eV for the Se vacancy (−, spin 1/2), 2.26 eV for Ir on Ge (−, spin 1), 2.26 eV for Se on Ir (−), 2.28 eV for the Ir vacancy (−), 4.62 eV for interstitial Se (2−), 2.73 eV for the Ge vacancy (−, spin 1/2), 5.66 eV for interstitial Ge (2−), 2.86 eV for Ge on Ir (−), 3.23 eV for interstitial Ir (−), 5.06 eV for interstitial Se (−, spin 1/2) and 5.54 eV for interstitial Ge (−, spin 1/2). Where a defect costs more at a greater charge, by these energies it never takes that charge with the Fermi level in the gap. Ge on Se (2−) has 1 Ge at 2.50 Å and 3 Ir at 2.51 to 2.56 Å, where Se had 3 Ir at 2.49 to 2.58 Å and 1 Ge at 2.57 Å.", "The Ge vacancy (4+), the Ge vacancy (3+), the Se vacancy (4+), the Se vacancy (3+), Ge on Se (4+), Ge on Se (3+), Ir on Se (3+), Ir on Se (5+), Ir on Se (4+), Se on Ge (4+) and Se on Ge (3+) are left out, since each doesn't hold that charge here, and takes electrons from the valence band or from distant atoms. Interstitial Se (3−), Ge on Ir (3−), Ge on Ir (2−), Ge on Se (4−), Ge on Se (3−), Se on Ge (4−), Se on Ge (3−), Se on Ir (3−) and Se on Ir (2−) are left out, since each doesn't hold that charge here, and gives electrons to the conduction band or to distant atoms. Whether a defect holds a charge was tested only in PBEsol or r²SCAN, so a state that is left out might be held with the Fermi level between r²SCAN's band edge and HSE06's. The n-type limit lies beyond r²SCAN's own band edge, so such a state could pin the Fermi level sooner. A hole or an electron in a wide orbital that is made of a band's own states is taken to move with that band's edge from r²SCAN to HSE06. The formation energies above include that change, which is 0.47 eV for the Ge vacancy (2+), 0.24 eV for the Ge vacancy (+, spin 1/2), 0.47 eV for the Ir vacancy (3+), 0.24 eV for the Ir vacancy (2+, spin 1/2), 0.47 eV for the Se vacancy (2+), 0.16 eV for interstitial Ge (+, spin 1/2), 0.24 eV for interstitial Se (3+, spin 1/2), 0.24 eV for interstitial Se (+, spin 1/2), 0.24 eV for Ge on Ir (2+, spin 1/2), 0.94 eV for Ge on Se (2+), 0.71 eV for Ge on Se (+, spin 1/2), 0.47 eV for Ir on Ge (3+), 0.24 eV for Ir on Ge (2+, spin 1/2), 0.24 eV for Ir on Se (2+, spin 1/2), 0.16 eV for Se on Ge (+, spin 1/2), 0.47 eV for Se on Ir (+), 0.47 eV for Se on Ir (3+), 0.71 eV for Se on Ir (4+, spin 1/2), 0.71 eV for Se on Ir (2+, spin 1/2), 0.32 eV for the Ge vacancy (4−), 0.24 eV for the Ge vacancy (−, spin 1/2), 0.16 eV for the Ge vacancy (3−, spin 1/2), 0.32 eV for the Ir vacancy (3−), 0.16 eV for the Ir vacancy (2−, spin 1/2), 0.32 eV for the Se vacancy (2−), 0.63 eV for the Se vacancy (4−), 0.16 eV for the Se vacancy (−, spin 1/2), 0.47 eV for the Se vacancy (3−, spin 1/2), 0.63 eV for interstitial Ge (2−), 0.63 eV for interstitial Ge (4−), 0.47 eV for interstitial Ge (−, spin 1/2), 0.47 eV for interstitial Ge (3−, spin 1/2), 0.32 eV for interstitial Ir (−), 0.63 eV for interstitial Ir (3−), 0.47 eV for interstitial Ir (2−, spin 1/2), 0.32 eV for interstitial Se (4−), 0.16 eV for interstitial Se (−, spin 1/2), 0.24 eV for Ge on Se (−, spin 1/2), 0.32 eV for Ir on Ge (−, spin 1), 0.63 eV for Ir on Ge (3−), 0.47 eV for Ir on Ge (2−, spin 1/2), 0.32 eV for Ir on Se (3−), 0.16 eV for Ir on Se (2−, spin 1/2), 0.32 eV for Se on Ge (2−) and 0.16 eV for Se on Ge (−, spin 1/2).", "The remaining notes are on the crystal's structure and ground state.", "The crystal lies 43 meV per atom above another structure of this formula, one built by analogy with a form of IrGeAs, in space group P2_1/c.", "At its size, the gap in r²SCAN is typically 20 to 40% too narrow, by our tests, and can be under half the real one."]}, "run_times": {"this_property": ["Our DFT code, r²SCAN single point (12 atoms, 48 k-points): 11 s on 4 vCPUs (AMD EPYC).", "Our DFT code, HSE06 single point with band energies (12 atoms, 72 k-points, bands at 7 k-points): 3.8 min on 16 vCPUs (AMD EPYC).", "Our DFT code, r²SCAN single point with band energies (12 atoms, 96 k-points, bands at 4 k-points): 20 s on 4 vCPUs (AMD EPYC).", "Our DFT code, r²SCAN DFPT Γ-point phonons, permittivity and Born charges with their ground state (12 atoms, 5×5×5 k-mesh, further k-points of its own for the field's response): 2.1 min on 16 vCPUs (AMD EPYC).", "pydefect, finite-size charge corrections, 315 runs: 2 to 5 s each on 4 vCPUs, summing to 14 min.", "Its runs, timed or not, include those on the perfect crystal, and any on an element, but not those behind its hull of competing phases."]}}